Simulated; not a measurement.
{"formula": "Ba5Nd8Mn4O21", "space_group": "I4/m", "property": "altermagnetism and spin splitting", "method": {"name": "r²SCAN+U (U = 1.7 eV on Mn)", "program": "our DFT code", "known_error": "Its classing of a given order agreed with a second analysis for all 137 antiferromagnets in our tests, so it is as sure as the calculated order and structure."}, "notes": ["These values belong to the calculated collinear order, which may well not be the real one, and another order would have others.", "The class leaves out the moments of the 4f electrons that are held in the core, and so holds only while those have no order of their own.", "The remaining notes are on the crystal's structure and ground state.", "Nd is calculated as trivalent, with its 4f electrons held in the core, so their moment and levels are left out. Its PAW file is pslibrary's, regenerated with an added f projector that was set by agreement with VASP.", "In our tests on oxides of divalent Mn or Ni, the gap in r²SCAN with a U was mostly too narrow, by up to 1.8 eV.", "r²SCAN+U can choose the wrong magnetic order, or give one to a crystal that really has none."], "caution": "The crystal's structure or ground state is in some doubt; see the notes after the results.", "values": {"is_altermagnet_without_4f_moments": false, "largest_spin_moment_within_a_sphere_without_4f_moments_μB": 3.99, "best_other_order_less_best_altermagnet_meV_per_magnetic_atom": -0.6}, "structure": {"cell": {"a": 14.272, "c": 5.908}, "sites": [["Ba", "2a", 0, 0, 0], ["Ba", "8h", 0.1357, 0.469, 0], ["Nd", "8h", 0.1681, 0.7531, 0], ["Nd", "8h", 0.3562, 0.5887, 0], ["Mn", "8h", 0.0405, 0.253, 0], ["O", "2b", 0, 0, 0.5], ["O", "8h", 0.0316, 0.6229, 0], ["O", "16i", 0.0458, 0.8207, 0.2469], ["O", "16i", 0.1469, 0.2608, 0.2448]], "relaxed_in": "r²SCAN+U (U = 1.7 eV on Mn)", "starting_structure": "a measured one from the Crystallography Open Database"}, "ground_state": {"method": "r²SCAN+U", "program": "our DFT code", "energy_above_hull_meV_per_atom": 0, "magnetic_order_without_4f_moments": "antiferromagnetic"}, "notes_on_the_results": {"notes": ["In the calculated order, spins are opposed in all of the Mn–Mn pairs at 5.17 Å and in half at 5.85 Å. The real crystal's pattern can be another.", "It isn't an altermagnet, since a translation takes one spin's atoms to the other's, which makes the two spins' bands the same at every k-point. Of the orders that were searched, the best altermagnet lies 0.6 meV per Mn higher. That compares the best order of each sort on the structure and k-points of the search's rougher runs, and so leaves out what each gains by relaxing.", "The remaining notes are on the crystal's structure and ground state.", "The lowest calculated mixture of competing phases rests on the fitted energy of Mn, with which that metal's compounds are usually off by 0.1 eV for each of its atoms, and seldom by over 0.3. Alloys and other metal-rich compounds of Mn are left out in r²SCAN+U, and one of them might lower the mixture."]}}